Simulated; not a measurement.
{"formula": "Ca4YIn5", "space_group": "P4/mmm", "property": "surface energy and work function", "of": {"face": "(1 1 0)", "termination": "Ca4YIn5, with Ca4YIn5 at 2.70 Å beneath it as cut"}, "method": {"name": "r²SCAN on a slab", "program": "dft", "known_error": "In our r²SCAN tests, work functions were 0.2 eV too low on average and up to 0.7 (37 faces of 16 crystals), and five elements' mean surface energies within 21% of measurement; compounds' are untested."}, "notes": ["The surface stress is rough: in our test on one face of a metal, it went from 0.8 to 1.9 N/m with the mesh and the thickness.", "The cut breaks 15.5 Ca–In (3.31 to 3.34 Å), 7.7 Ca–Ca (3.82 Å), 3.9 Y–In (3.26 Å) and 1.9 Y–Y (3.82 Å) bonds per nm², for the two new faces together.", "The slab is bare and stoichiometric. A learned potential (PET-OMat) chose its cut and starting positions, from which r²SCAN relaxed it. A reconstruction may have been missed, and no other thickness was tried."], "structure": {"cell": {"a": 3.817, "c": 19.151}, "sites": [["Ca", "2g", 0, 0, 0.1976], ["Ca", "2g", 0, 0, 0.3988], ["Y", "1a", 0, 0, 0], ["In", "1d", 0.5, 0.5, 0.5], ["In", "2h", 0.5, 0.5, 0.0952], ["In", "2h", 0.5, 0.5, 0.2976]], "relaxed_in": "r²SCAN", "starting_structure": "a calculated one from the Alexandria database", "slab": {"atoms": 50, "thickness_A": 13.5, "surface_cell": {"a": 5.4, "b": 19.15, "gamma": 90.0}}}, "values": {"surface_energy_J_per_m2": 0.74, "work_function_eV": 3.44, "tensile_surface_stress_averaged_over_directions_N_per_m": 0.8, "outer_atoms_move_out_from_slab_middle_A": {"Ca": 0.17, "Y": -0.24, "In": -0.04}}, "ground_state": {"method": "r²SCAN", "program": "dft", "energy_above_hull_meV_per_atom": 7, "magnetic_order": "none"}, "run_times": {"this_property": ["The learned potential PET-OMat, first guess at the structure, which DFT may not use (10 atoms): 8 s on 4 vCPUs (Intel Xeon).", "The learned potential PET-OMat, screening and relaxations of candidate slabs, 3 runs (at most 112 atoms): from 32 s (1 face) to 4.3 min (15 faces) on 16 vCPUs (AMD EPYC), summing to 5.4 min.", "r²SCAN relaxation in a fixed cell, 5 runs (cell with vacuum): from 11 s (10 atoms, 100 k-points, 4 steps) to 2.0 min (40 atoms, 20 k-points, 4 steps) on 16 vCPUs, summing to 5.0 min.", "r²SCAN single point, 6 runs: from 16 s (10 atoms, 900 k-points) to 2.4 min (40 atoms, 45 k-points, cell with vacuum) on 16 vCPUs, summing to 6.5 min.", "r²SCAN single point, 2 runs (10 atoms, 225 k-points, cell with vacuum): 47 to 48 s each on 4 vCPUs (Intel Xeon).", "Together these used 4.6 vCPU-hours.", "These runs were for 5 cuts of its faces together."]}}